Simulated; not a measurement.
{"formula": "Ni2PtGe", "space_group": "P4/mmm", "property": "plasma frequency and Fermi velocity", "method": {"name": "r²SCAN", "program": "The DFT code and BoltzTraP2 26.3.1", "known_error": "In our tests on 28 metals, its plasma frequencies missed the measured ones by 13% in the median and were mostly too high, most of all in the magnets Fe and FeSn, at 1.7 and 2.6 times the measured."}, "notes": ["BoltzTraP2 interpolated the bands from 360 irreducible k-points. The sums over the Fermi surface are at 300 K, without spin–orbit coupling. The plasma frequency is Drude's, unscreened. All electrons are taken to have one mean free path λ, which isn't calculated. Correlations that make electrons heavier are left out."], "structure": {"cell": {"a": 3.698, "c": 3.651}, "sites": [["Ni", "2e", 0, 0.5, 0.5], ["Pt", "1a", 0, 0, 0], ["Ge", "1c", 0.5, 0.5, 0]], "relaxed_in": "r²SCAN", "starting_structure": "a calculated one from the Alexandria database"}, "values": {"plasma_frequency_eV": 2.57, "rms_fermi_velocity_1e5_m_per_s": 3.0, "resistivity_times_mean_free_path_1e-16_ohm_m2": 23.0, "lowest_plasma_frequency_eV": 2.41, "highest_plasma_frequency_eV": 2.64, "resistivity_times_mean_free_path_along_best_axis_1e-16_ohm_m2": 22.6, "resistivity_times_mean_free_path_along_worst_axis_1e-16_ohm_m2": 23.8}, "ground_state": {"method": "r²SCAN", "program": "dft", "energy_above_hull_meV_per_atom": 17, "magnetic_order": "none"}, "notes_on_the_results": {"notes": ["The plasma frequency is 2.64 eV in the ab plane and 2.41 along c, with a root mean square of 2.57. On their own k-mesh, these sums have 0.35 states per eV and atom at the Fermi level.", "The resistivity times λ is 22.6 × 10⁻¹⁶ Ω m² in the ab plane and 23.8 along c, with a harmonic mean of 23.0."]}, "run_times": {"this_property": ["r²SCAN single point with band energies, 3 runs (4 atoms, 864 k-points): from 10 s (bands at 150 k-points) to 15 s (bands at 320 k-points) on 4 vCPUs (AMD EPYC), summing to 39 s.", "BoltzTraP2, band interpolation and Boltzmann transport, 2 runs (4 atoms, 4 bands): 5 s (150 irreducible k-points) and 5 s (360 irreducible k-points) on 4 vCPUs (AMD EPYC).", "Together these used 3.3 vCPU-minutes."]}}